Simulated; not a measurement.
{"formula": "La2AuO2", "space_group": "I4/mmm", "property": "optical response and colour of a metal", "method": {"name": "r²SCAN", "program": "dft", "known_error": "In our tests on 21 metals, its reflectance near 633 nm missed the measured one by 4 percentage points in the median, but by 19 to 28 in copper, TiN and AuAl₂, and in an earlier test by 38 in VN."}, "notes": ["The spectrum is that of independent particles, without local fields or spin–orbit coupling. The free electrons' damping isn't calculated, but taken as 0.1 eV. The transitions between bands are smeared by 0.1 eV, and their lifetimes, which would smooth peaks and dips, are left out.", "A reflectance is a flat surface's at normal incidence, and the colour is that of its mirror reflection in daylight. They and ε are means over polarisations. The film is free-standing and has that mean ε, and the sunlight is AM1.5G. The sphere is far smaller than the wavelength, and a value for a range is a mean over photon energy. The dip is the lowest clear local minimum from 390 to 750 nm, and its place is only rough.", "r²SCAN puts the filled d bands of Au too high, so any transitions from them begin too low, in a true metal by some tenths of an eV. r²SCAN misplaces the f levels of La, so the transitions from or to them are unreliable.", "The lowest plasmon is taken as the first energy at which ε₁ rises through zero with an ε₂ under 2, or under 5 if that zero is sharp. The strongest peak of energy loss can lie far higher."], "values": {"unscreened_plasma_energy_of_free_electrons_eV": 3.24, "least_unscreened_plasma_energy_over_polarisations_eV": 0.46, "polarisation_of_plasmon_and_onset": "across c", "lowest_plasmon_eV": 1.67, "interband_onset_eV": null, "width_of_clear_window_above_plasmon_eV": 0.24, "reflectance_percent": {"450 nm": 19, "550 nm": 14, "633 nm": 13, "650 nm": 12}, "permittivity_at_633_nm": {"ε1": 4.2, "ε2": 1.0}, "dip_in_reflectance": {"wavelength_nm": 710, "reflectance_percent": 7}, "interband_ε2": {"0.5 eV": 5.9, "0.75 eV": 2.5, "1 eV": 2.8, "1.25 eV": 1.7, "1.5 eV": 1.0, "2 eV": 1.1, "3 eV": 2.0, "5 eV": 6.2}, "colour_CIELAB": {"L*": 46, "a*": 3, "b*": -8, "C*": 9}, "sunlight_absorbed_by_an_opaque_piece_percent": 65, "daylight_through_a_10_nm_film_percent": 84, "width_of_hyperbolic_range_eV": 1.31, "absorption_of_a_small_sphere_in_water_um2_per_um3": {"400 to 700 nm": 6.0, "700 to 1350 nm": 21}, "mean_interband_ε2_from_800_to_2500_nm": 2.4}, "structure": {"cell": {"a": 4.081, "c": 12.754}, "sites": [["La", "4e", 0, 0, 0.3454], ["Au", "2a", 0, 0, 0], ["O", "4d", 0, 0.5, 0.25]], "relaxed_in": "r²SCAN", "starting_structure": "a calculated one from the Open Quantum Materials Database"}, "ground_state": {"method": "r²SCAN", "program": "dft", "energy_above_hull_meV_per_atom": 0, "magnetic_order": "none"}, "notes_on_the_results": {"notes": ["The free electrons' plasma energy is 3.24 eV (4.0 across c and 0.5 along c). The plasmon is given for light polarised across c, where the crystal conducts best. With the transitions between bands, the lowest plasmon lies at 1.67 eV, where that polarisation's ε₁ rises through zero and ε₂, with the free electrons' part, is 0.59. By axis, the lowest plasmons are: 1.67 eV across c and none under 8 eV (a zero at 0.12 eV is too damped) along c.", "Up to 8 eV, the mean ε₂ of the transitions between bands has local peaks of 8.2 at 4.6 eV and 6.2 at 6.2 eV. For light polarised across c, the ε₂ of the transitions between bands is already over 1 at 0.3 eV, the lowest energy that is looked at, so no onset is given. But it falls under 1 higher up. Counting only energies below 5 eV, it stays there longest from 1.33 eV, and that stretch ends at 1.91 eV. It stays under 1 from the plasmon up to 1.91 eV, which is a clear window of 0.24 eV.", "At 633 nm, by axis, ε is 2.8 + 1.5i across c and 6.9 + 0.04i along c. Depending on the polarisation, it reflects 10% across c and 20% along c, a contrast of 11 points by the unrounded values.", "Between 0.5 and 5 eV, a small sphere of it in water absorbs with its most prominent peak at 1.41 eV, where its cross-section for each volume is 77 μm² per μm³ and ε is −3.3 + 1.3i for the polarisation that absorbs most. The sphere's plasmon needs ε₁ near −3.5 and a small ε₂.", "From 0.3 eV, the lowest energy that is looked at, to 1.61 eV the crystal is hyperbolic: ε₁ is negative for one polarisation and positive for another, and in both larger in size than ε₂. The loss matters least at 0.68 eV, where ε is −30 + 8.2i across c and 8.1 + 1.4i along c. Its upper end is set by the negative ε₁, and just beyond it ε is −0.56 + 0.66i across c."]}, "run_times": {"this_property": ["r²SCAN single point with independent-particle optics (5 atoms, 576 k-points, 55 empty bands, k·p interpolation between the k-points): 2.6 min on 4 vCPUs (AMD EPYC)."]}}